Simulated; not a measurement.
{"material": "amorphous LuYO₃ on 4H-SiC", "family": "amorphous insulators on GaN and silicon carbide", "design": {"channel": "4H-SiC", "host": "Y", "guest": "Lu", "share": 0.5, "nitrogen": 0}, "what": "one cell of amorphous LuYO₃", "formula": "Lu20Y20O60", "method": "Quenched from the melt with the learned potential PET-MAD, which also gave the vibrations, and relaxed with its cell in r²SCAN (our DFT code). The gap with vibrations is from one snapshot, so its difference from the gap at rest is noisy. A gap is at Γ. It passes over one filled level for every 20 anions, and up to as many empty ones that are spread over fewer than ten atoms. The optical permittivity is from r²SCAN in VASP.", "check_against_measurements": {"summary": "Barriers for holes were compared with 18 photoemission values from three groups, mostly of simple oxides on GaN. A change of insulator within one group's values was 0.63 eV off, against 1.03 eV for predicting no change, but among the metal oxides alone it was hardly better than predicting no change. Barriers for electrons failed the same check (1.6 eV off, no better than no change), and oxynitrides, the interface's own dipole and the other properties are unchecked.", "properties": {"barrier for holes": {"bar": "missed, with an error in a change of 0.63 eV, where 0.5 was allowed and predicting no change gives 1.03", "least_change_taken_as_resolved": "0.65 eV"}}, "failed": {"barrier for electrons": "an error in a change of 1.63 eV, against a bar of 0.50 and 1.60 for predicting no change"}}, "known_limit": "Against 12 measured cases on GaN and SiC, ten of this method's conduction edges were within about 0.8 eV, as often high as low. MgO's was about 3 eV too low, and that of an oxide of Al and Ti 1.5 eV too high. So a change in the barrier for electrons between insulators was no better than predicting none.", "caveats": ["By our own rule, a cell is partly crystallised if its cations' strongest Bragg peak is over half a perfect crystal's. Glassy ones have 0.15 to 0.4 of it, and some lie between.", "The hybrid's gaps of these glasses can miss those of real films by about 2 eV either way. Silica's is 9.9 eV against a measured 8.9 (Afanas'ev and Stesmans, 2000), and MgO's barriers on GaN are 2.3 eV for holes and 0.1 for electrons, against a measured 1.2 and 2.8 (Supardan and colleagues, 2019)."], "quench_ps": 13.8, "partly_crystallised": false, "density_g_cm3": 7.128, "optical_permittivity_zz": 3.797, "gap_ev": {"r2scan": 3.908, "hse06": 4.957, "dielectric_dependent_pbe0": 5.815, "dielectric_dependent_pbe0_with_vibrations": 5.771}, "cations": {"Lu": {"anions_around": 6.05, "median_bond_angstrom": 2.224}, "Y": {"anions_around": 6.3, "median_bond_angstrom": 2.294}}, "largest_force_left_ev_angstrom": 0.048, "structure_from_learned_potential": {"lattice_angstrom": [[11.422, 0.0, 0.0], [0.0, 11.422, 0.0], [0.0, 0.0, 11.422]], "sites_fractional": [["Y", 0.4506, 0.5665, 0.679], ["Y", 0.2341, 0.8462, 0.1043], ["O", 0.6955, 0.752, 0.2702], ["Lu", 0.6378, 0.3221, 0.2497], ["Lu", 0.5355, 0.7933, 0.4144], ["O", 0.0423, 0.4227, 0.5337], ["Y", 0.8052, 0.875, 0.3635], ["Lu", 0.1795, 0.4682, 0.6714], ["O", 0.9699, 0.9639, 0.2813], ["O", 0.1207, 0.4265, 0.0587], ["Y", 0.4628, 0.5824, 0.1615], ["O", 0.8121, 0.5029, 0.4399], ["Y", 0.9198, 0.0476, 0.1098], ["Lu", 0.2035, 0.0298, 0.8823], ["O", 0.6964, 0.8347, 0.5182], ["O", 0.6059, 0.8962, 0.0386], ["O", 0.9524, 0.2283, 0.0266], ["Y", 0.7828, 0.5678, 0.2536], ["O", 0.9355, 0.7391, 0.3677], ["O", 0.1534, 0.9594, 0.4965], ["Lu", 0.9779, 0.3404, 0.1776], ["Lu", 0.7182, 0.9835, 0.8995], ["Y", 0.4109, 0.3088, 0.8887], ["O", 0.8545, 0.904, 0.0103], ["O", 0.1627, 0.6982, 0.486], ["O", 0.6705, 0.5714, 0.685], ["O", 0.7274, 0.0412, 0.2981], ["O", 0.3816, 0.4521, 0.0303], ["Lu", 0.6507, 0.5518, 0.8908], ["O", 0.8127, 0.4514, 0.8922], ["Y", 0.3363, 0.016, 0.4104], ["O", 0.2124, 0.2812, 0.6987], ["Lu", 0.2715, 0.3362, 0.1306], ["O", 0.225, 0.2001, 0.4624], ["Lu", 0.8784, 0.3145, 0.4727], ["Lu", 0.0992, 0.8336, 0.3554], ["Y", 0.1415, 0.1186, 0.6285], ["Y", 0.2855, 0.593, 0.9155], ["O", 0.1694, 0.7152, 0.2352], ["Lu", 0.1696, 0.3772, 0.3913], ["O", 0.3393, 0.9409, 0.9686], ["O", 0.7525, 0.159, 0.8309], ["Y", 0.5848, 0.0382, 0.168], ["Y", 0.0701, 0.1097, 0.3569], ["Lu", 0.6308, 0.4872, 0.4922], ["Y", 0.7427, 0.7567, 0.0696], ["O", 0.6764, 0.1001, 0.6144], ["O", 0.4672, 0.1938, 0.7443], ["O", 0.5978, 0.355, 0.8845], ["O", 0.8154, 0.324, 0.65], ["O", 0.5083, 0.9705, 0.3371], ["O", 0.8434, 0.9197, 0.7626], ["O", 0.1181, 0.8902, 0.7754], ["O", 0.6318, 0.5979, 0.0737], ["O", 0.5943, 0.491, 0.3006], ["O", 0.4545, 0.1344, 0.5099], ["O", 0.5757, 0.9152, 0.7889], ["Y", 0.2282, 0.8271, 0.6338], ["Lu", 0.6413, 0.2692, 0.7125], ["O", 0.0479, 0.4559, 0.7977], ["O", 0.5055, 0.2142, 0.1833], ["Y", 0.478, 0.8193, 0.925], ["O", 0.2947, 0.0185, 0.7068], ["O", 0.2672, 0.6505, 0.7162], ["O", 0.2959, 0.4689, 0.2736], ["O", 0.0862, 0.9569, 0.0152], ["Y", 0.9789, 0.6037, 0.4835], ["Y", 0.8658, 0.0974, 0.6909], ["O", 0.5263, 0.388, 0.6102], ["O", 0.8929, 0.6456, 0.1187], ["O", 0.9083, 0.6591, 0.6554], ["O", 0.9699, 0.1451, 0.5317], ["O", 0.4886, 0.6233, 0.4993], ["O", 0.6825, 0.2885, 0.4247], ["O", 0.3665, 0.7086, 0.0462], ["O", 0.4184, 0.714, 0.2924], ["O", 0.2187, 0.9645, 0.2662], ["O", 0.7862, 0.3842, 0.1595], ["Lu", 0.0686, 0.5994, 0.1357], ["Lu", 0.6255, 0.1085, 0.441], ["O", 0.9254, 0.2264, 0.3105], ["O", 0.0387, 0.1341, 0.7926], ["O", 0.2511, 0.2215, 0.9669], ["O", 0.4803, 0.6404, 0.8494], ["Lu", 0.3131, 0.6121, 0.4003], ["O", 0.1449, 0.2571, 0.2434], ["Lu", 0.8767, 0.4845, 0.7292], ["Lu", 0.3707, 0.2817, 0.5911], ["Y", 0.9947, 0.8245, 0.8955], ["Lu", 0.7519, 0.7617, 0.6898], ["O", 0.1268, 0.7011, 0.983], ["O", 0.7389, 0.7222, 0.8791], ["O", 0.4032, 0.8767, 0.539], ["O", 0.0209, 0.4857, 0.2953], ["Lu", 0.4791, 0.0185, 0.6695], ["O", 0.2961, 0.451, 0.519], ["O", 0.7324, 0.1081, 0.06], ["Y", 0.7645, 0.2853, 0.9776], ["Y", 0.0835, 0.2962, 0.8937], ["O", 0.3379, 0.445, 0.7851]]}, "structure_after_r2scan": {"lattice_angstrom": [[11.311, 0.118, -0.506], [0.118, 11.104, -0.019], [-0.506, -0.019, 11.593]], "sites_fractional": [["Y", 0.4538, 0.5583, 0.6745], ["Y", 0.2926, 0.8413, 0.1452], ["O", 0.6807, 0.757, 0.2604], ["Lu", 0.6243, 0.2896, 0.2367], ["Lu", 0.5172, 0.799, 0.3928], ["O", 0.0335, 0.4329, 0.5439], ["Y", 0.7797, 0.9005, 0.3403], ["Lu", 0.1834, 0.4505, 0.6775], ["O", 0.9415, 0.9737, 0.2675], ["O", 0.1066, 0.4077, 0.0714], ["Y", 0.4892, 0.5848, 0.1442], ["O", 0.8041, 0.5186, 0.4498], ["Y", 0.0185, 0.0241, 0.1023], ["Lu", 0.2429, 0.027, 0.8897], ["O", 0.6576, 0.9107, 0.4767], ["O", 0.6258, 0.9192, 0.0209], ["O", 0.9459, 0.2033, 0.0365], ["Y", 0.7937, 0.5554, 0.2511], ["O", 0.9148, 0.7722, 0.4047], ["O", 0.1514, 0.9571, 0.4878], ["Lu", 0.9772, 0.3305, 0.1788], ["Lu", 0.7406, 0.9701, 0.8899], ["Y", 0.4328, 0.2983, 0.9082], ["O", 0.8922, 0.9115, 0.0042], ["O", 0.1572, 0.6961, 0.4775], ["O", 0.6789, 0.5774, 0.6937], ["O", 0.6739, 0.0808, 0.276], ["O", 0.3811, 0.4469, 0.0406], ["Lu", 0.6651, 0.5615, 0.8895], ["O", 0.8319, 0.4489, 0.9109], ["Y", 0.3165, 0.0311, 0.3903], ["O", 0.2224, 0.2573, 0.6971], ["Lu", 0.2821, 0.3152, 0.1537], ["O", 0.2105, 0.1935, 0.4703], ["Lu", 0.8716, 0.3265, 0.4945], ["Lu", 0.0798, 0.8271, 0.3465], ["Y", 0.1301, 0.1, 0.637], ["Y", 0.2908, 0.5901, 0.9065], ["O", 0.1744, 0.7135, 0.2373], ["Lu", 0.142, 0.3725, 0.3952], ["O", 0.3809, 0.9683, 0.0153], ["O", 0.7525, 0.1533, 0.8497], ["Y", 0.5213, 0.0495, 0.1377], ["Y", 0.0473, 0.1058, 0.3715], ["Lu", 0.62, 0.4816, 0.4705], ["Y", 0.7636, 0.771, 0.0724], ["O", 0.6766, 0.1076, 0.6262], ["O", 0.4727, 0.1826, 0.7442], ["O", 0.6033, 0.3771, 0.8684], ["O", 0.8235, 0.3219, 0.673], ["O", 0.4349, 0.9397, 0.2736], ["O", 0.8587, 0.9188, 0.7577], ["O", 0.1326, 0.9127, 0.7452], ["O", 0.6597, 0.602, 0.0702], ["O", 0.5938, 0.4788, 0.2841], ["O", 0.4505, 0.1262, 0.5033], ["O", 0.6095, 0.8867, 0.7662], ["Y", 0.2428, 0.8186, 0.6249], ["Lu", 0.6398, 0.2758, 0.7158], ["O", 0.0655, 0.4468, 0.8064], ["O", 0.44, 0.2147, 0.2307], ["Y", 0.4794, 0.8363, 0.9037], ["O", 0.3642, 0.9387, 0.765], ["O", 0.263, 0.6421, 0.7123], ["O", 0.2633, 0.4534, 0.2814], ["O", 0.1392, 0.9306, 0.9968], ["Y", 0.9712, 0.6233, 0.5085], ["Y", 0.8671, 0.1086, 0.7047], ["O", 0.5269, 0.3856, 0.5968], ["O", 0.9067, 0.668, 0.1485], ["O", 0.9213, 0.669, 0.6821], ["O", 0.9565, 0.1364, 0.5438], ["O", 0.4825, 0.6266, 0.4897], ["O", 0.685, 0.2916, 0.4271], ["O", 0.3823, 0.7177, 0.0257], ["O", 0.4066, 0.698, 0.2681], ["O", 0.1749, 0.9688, 0.2514], ["O", 0.7833, 0.3677, 0.1682], ["Lu", 0.0748, 0.5937, 0.1275], ["Lu", 0.6213, 0.1113, 0.4492], ["O", 0.9578, 0.2729, 0.352], ["O", 0.0456, 0.1313, 0.8021], ["O", 0.2594, 0.2115, 0.9711], ["O", 0.491, 0.6468, 0.8414], ["Lu", 0.2992, 0.6056, 0.3834], ["O", 0.1376, 0.2244, 0.238], ["Lu", 0.8867, 0.4885, 0.7511], ["Lu", 0.3675, 0.2738, 0.5897], ["Y", 0.0177, 0.8221, 0.8678], ["Lu", 0.749, 0.7626, 0.7016], ["O", 0.1211, 0.6717, 0.9626], ["O", 0.7672, 0.729, 0.8838], ["O", 0.3964, 0.8838, 0.5178], ["O", 0.0051, 0.495, 0.2849], ["Lu", 0.4993, 0.0033, 0.6578], ["O", 0.2848, 0.4482, 0.5219], ["O", 0.587, 0.2184, 0.0537], ["Y", 0.7537, 0.2887, 0.9872], ["Y", 0.0786, 0.2898, 0.915], ["O", 0.3556, 0.4346, 0.7856]]}, "run_times": ["r²SCAN and HSE06 on the channel's crystal in our DFT code (8 atoms): 8 s on 16 vCPUs (Intel Xeon).", "melt, quench and vibrations of the glass with PET-MAD, 6 runs (100 atoms): 643 to 2,662 s each on 4 vCPUs (AMD EPYC, Intel Xeon).", "r²SCAN relaxation of the glass in our DFT code, 6 runs (100 atoms): 148 to 822 s each on 16 vCPUs (AMD EPYC, Intel Xeon).", "levels of the glass in our DFT code, once with HSE06 and twice with dielectric-dependent PBE0, 6 runs (100 atoms): 433 to 948 s each on 16 vCPUs (AMD EPYC, Intel Xeon).", "melt and quench of the insulator on the channel with PET-MAD, 10 runs (270 atoms): 954 to 1,884 s each on 16 vCPUs (AMD EPYC).", "r²SCAN relaxation of the stack in our DFT code, 10 runs (366 atoms): 256 to 1,182 s each on 16 vCPUs (AMD EPYC, Intel Xeon)."]}